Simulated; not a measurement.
{"material": "amorphous Ge₃₃Te₃₉Se₂₈", "family": "infrared chalcogenide glasses", "design": {"base": "Ge", "second": "Te", "second_percent": 39, "third": "Se", "third_percent": 28, "fourth": null, "fourth_percent": 0}, "nominal_atomic_percent": {"Ge": 33.0, "Se": 28.0, "Te": 39.0}, "method": "One cell of this glass, which learned potentials quenched from the melt and DFT then relaxed. One cell's values scatter about the glass's. The melts were cooled under a load, which was chosen to bring six trial glasses near their measured densities. So fast a quench leaves more disorder than a real glass has, and the composition may really crystallise or unmix. VASP then calculated the cells in r²SCAN+rVV10 at one k-point, without spin. A cell counts as relaxed if no force is over 0.15 eV/Å. A learned potential proposes how the ions follow a strain or a field, and directions in which it slides are pinned. That can leave one cell's modulus a fifth too high. The moduli are Voigt's averages, an upper bound. Neighbours are counted within 0.4 Å of the sum of their covalent radii but not across four-membered rings, and their means are over the atoms. The mean bond length averages each kind of bond's median. The formation energy is from the elements' crystals and molecules, whose runs had their own cutoff and k-meshes, with no correction. The electrons' responses are plain r²SCAN's. The spectrum is of independent electrons on a finer mesh, with the empty bands raised by HSE06's shift. Tauc's line is fitted where α is 100,000 to 400,000 per cm. The index is at 1550 nm, from that spectrum alone. The index leaves out the defects' absorption, below the Tauc gap or under 0.25 eV in r²SCAN. A nearly gapless cell's index can be a fifth from the others'.", "check_against_measurements": {"summary": "Against measurements on chalcogenide films and glasses, this method's mean error, and its root-mean-square error in a change, were: density 3% low and 4% (32 cases, and 1 with no value); Young's modulus 14% low and 20% (32 cases); index 7% high and 11% (18 cases); dielectric constant κ 4% high and 24% (8 cases, and 2 with no value); Tauc gap 22% low and 29% (27 cases). Over amorphous materials of all sorts, they were 1% high and 2% for 50 bond lengths, and 1% high and 13% for 53 coordination numbers. Between like materials the Tauc gap did no better than predicting no change. There were too few cases to judge dielectric constant κ. No formation energy or thermal conductivity was compared.", "properties": {"density": {"bar": "met", "least_change_taken_as_resolved": "10%"}, "Young's modulus": {"bar": "missed, with an error in a change of 20%, against a bar of 13% and 44% for predicting no change", "least_change_taken_as_resolved": "22%"}, "refractive index": {"bar": "missed, with an error in a change of 11%, against a bar of 3.5% and 22% for predicting no change", "least_change_taken_as_resolved": "13%"}, "mean bond length": {"bar": "missed, with an error in a change of 2.7% among films, against a bar of 2% and 22% for predicting no change", "least_change_taken_as_resolved": "4%"}, "mean coordination number": {"bar": "missed, with an error in a change of 13% (15% among films), against a bar of 10% and 69% for predicting no change", "least_change_taken_as_resolved": "17%"}}, "failed": {"Tauc gap, between like materials": "an error in a change of 29%, against a bar of 9% and 24% for predicting no change"}}, "atoms_in_the_cell": {"Ge": 33, "Se": 28, "Te": 39}, "density_g_per_cm3": 4.944, "youngs_modulus_gpa": 21.856, "mean_coordination": 2.7, "mean_bond_length_angstrom": 2.55, "formation_energy_ev_per_atom": -0.043, "bulk_modulus_gpa": 16.789, "shear_modulus_gpa": 8.517, "failures": [], "structure_from_the_learned_potential": {"cubic_cell_side_angstrom": 14.662, "positions_angstrom": {"Ge": [[14.508, 11.627, 5.571], [0.53, 9.25, 13.597], [3.075, 1.262, 13.138], [8.167, 6.818, 0.4], [10.142, 4.301, 13.65], [0.528, 1.671, 5.092], [0.193, 8.298, 5.325], [8.852, 8.582, 9.882], [2.743, 8.715, 10.728], [8.792, 13.301, 13.328], [1.228, 4.84, 5.747], [10.569, 5.59, 7.256], [1.147, 5.844, 12.278], [9.9, 11.528, 10.37], [10.481, 2.477, 9.113], [12.09, 14.155, 4.17], [5.42, 7.248, 1.901], [5.074, 2.798, 10.399], [3.546, 10.606, 6.613], [2.999, 14.177, 1.881], [13.995, 6.323, 9.562], [8.41, 4.906, 10.234], [1.24, 6.546, 2.242], [3.778, 2.449, 7.467], [0.115, 12.757, 14.188], [6.45, 9.727, 4.571], [5.979, 13.512, 14.376], [6.51, 4.345, 3.002], [11.45, 0.107, 0.437], [12.425, 13.769, 7.818], [8.617, 2.937, 4.983], [12.438, 13.746, 11.491], [12.536, 5.406, 4.182]], "Se": [[2.816, 1.636, 0.845], [8.526, 4.542, 7.858], [13.908, 6.053, 6.346], [13.132, 9.883, 6.305], [1.977, 10.461, 12.162], [7.687, 0.512, 14.243], [13.441, 10.8, 14.157], [10.228, 7.782, 0.482], [7.615, 6.574, 2.839], [3.317, 6.811, 12.022], [12.089, 3.845, 7.762], [0.955, 1.291, 12.019], [4.477, 8.877, 3.376], [13.85, 0.016, 0.568], [9.927, 0.487, 7.684], [4.25, 0.868, 9.209], [0.803, 3.619, 3.714], [4.016, 3.339, 12.489], [7.153, 11.623, 13.511], [0.621, 4.403, 10.511], [12.923, 1.131, 5.726], [10.575, 12.594, 0.072], [9.377, 13.769, 11.069], [7.841, 4.685, 14.089], [7.837, 2.5, 2.578], [6.352, 4.143, 5.368], [10.419, 6.412, 5.06], [2.066, 12.254, 0.805]], "Te": [[0.673, 13.451, 11.654], [7.736, 0.72, 6.347], [2.013, 10.634, 4.511], [8.274, 10.726, 8.51], [2.175, 8.63, 0.863], [14.012, 12.736, 3.247], [2.705, 11.793, 8.757], [10.751, 5.363, 11.35], [1.162, 8.208, 8.726], [13.54, 7.692, 2.902], [4.339, 4.879, 1.683], [9.805, 9.584, 12.115], [10.886, 1.786, 13.151], [3.103, 6.551, 5.044], [4.907, 9.906, 9.893], [6.855, 6.999, 10.478], [5.672, 11.865, 5.858], [11.788, 5.367, 0.69], [8.237, 10.402, 2.868], [7.608, 2.536, 10.954], [13.747, 7.469, 12.262], [8.316, 13.023, 4.174], [13.502, 3.303, 14.301], [10.887, 1.227, 2.684], [4.156, 8.019, 7.376], [4.314, 13.79, 12.407], [2.368, 14.472, 4.489], [0.577, 13.359, 7.425], [1.158, 4.768, 0.053], [5.313, 13.055, 2.184], [6.129, 8.226, 14.313], [10.654, 12.361, 5.411], [4.526, 1.969, 4.994], [12.425, 11.633, 9.73], [11.067, 7.647, 8.822], [6.875, 7.936, 6.42], [4.627, 4.629, 8.593], [1.132, 2.729, 7.502], [12.878, 1.047, 9.667]]}}, "structure_relaxed_by_dft": {"cubic_cell_side_angstrom": 14.765, "positions_angstrom": {"Ge": [[14.686, 11.774, 5.566], [0.488, 9.328, 13.804], [3.211, 1.129, 13.062], [8.11, 6.777, 0.176], [10.167, 4.216, 13.788], [0.369, 1.393, 5.131], [0.208, 8.344, 5.072], [8.944, 8.672, 10.015], [2.68, 8.618, 10.974], [8.928, 13.391, 13.29], [1.215, 4.797, 5.951], [10.673, 5.748, 7.43], [0.912, 5.748, 12.722], [10.018, 11.71, 10.272], [10.699, 2.566, 9.285], [12.08, 14.499, 4.184], [5.484, 7.383, 1.939], [5.121, 2.883, 10.322], [3.618, 10.747, 6.629], [3.216, 14.231, 1.813], [13.993, 6.322, 9.91], [8.492, 4.949, 10.393], [1.102, 6.486, 2.383], [3.844, 2.46, 7.362], [0.078, 12.858, 14.288], [6.496, 9.787, 4.645], [6.07, 13.425, 14.26], [6.61, 4.449, 3.062], [11.616, 0.18, 0.152], [12.256, 14.37, 7.437], [8.856, 2.998, 4.836], [12.561, 13.902, 11.334], [12.652, 5.363, 4.487]], "Se": [[3.196, 1.538, 0.676], [8.609, 4.743, 8.007], [14.143, 6.288, 6.484], [13.368, 9.917, 6.17], [1.909, 10.456, 12.295], [7.717, 0.399, 14.286], [13.512, 10.881, 14.323], [10.183, 7.719, 14.759], [7.743, 6.674, 2.663], [3.103, 6.739, 12.387], [12.244, 4.025, 7.901], [1.038, 1.181, 12.048], [4.54, 8.915, 3.477], [14.006, 0.127, 0.414], [9.859, 0.444, 7.953], [4.418, 0.922, 9.13], [0.753, 3.677, 3.942], [4.013, 3.265, 12.442], [7.381, 11.609, 13.426], [0.297, 4.331, 10.974], [12.478, 1.556, 5.674], [10.762, 12.744, 14.674], [9.445, 13.93, 11.027], [7.805, 4.597, 14.064], [7.811, 2.555, 2.506], [6.747, 4.336, 5.401], [10.547, 6.535, 5.23], [2.084, 12.389, 0.756]], "Te": [[0.635, 13.45, 11.72], [7.886, 0.807, 6.26], [2.131, 10.894, 4.496], [8.26, 10.748, 8.576], [2.028, 8.611, 0.982], [14.183, 13.167, 3.385], [2.608, 11.864, 8.764], [10.851, 5.263, 11.482], [1.153, 8.091, 8.951], [13.385, 7.526, 2.866], [4.38, 5.019, 1.867], [10.052, 9.835, 12.097], [10.955, 1.845, 13.017], [3.419, 6.094, 5.564], [4.815, 9.872, 10.099], [6.98, 7.071, 10.732], [5.791, 11.99, 5.84], [11.531, 5.413, 0.917], [8.343, 10.432, 2.975], [7.635, 2.561, 10.981], [13.728, 7.504, 12.639], [8.305, 13.13, 4.043], [13.28, 3.151, 1.311], [10.952, 1.334, 2.401], [4.162, 8.135, 7.616], [4.437, 13.767, 12.271], [2.94, 14.579, 4.426], [0.62, 13.487, 7.403], [0.965, 4.572, 0.336], [5.385, 12.817, 1.904], [6.027, 8.216, 14.33], [10.691, 12.603, 5.357], [4.839, 1.913, 4.92], [12.468, 11.938, 9.466], [11.18, 7.792, 8.987], [6.87, 8.044, 6.573], [4.595, 4.708, 8.49], [1.19, 2.657, 7.55], [13.101, 1.169, 9.574]]}}, "run_times": ["melt and quench on a learned NEP in LAMMPS, and an anneal on PET-MAD-S 1.6, 6 runs (100 atoms): 1,094 to 1,118 s each on 4 vCPUs (AMD EPYC).", "r²SCAN+rVV10 relaxation in VASP, 6 runs (100 atoms): 596 to 2,468 s each on 16 vCPUs (AMD EPYC, Intel Xeon).", "r²SCAN response to a field in VASP, 4 runs (100 atoms): 1,663 to 2,932 s each on 16 vCPUs (AMD EPYC, Intel Xeon).", "r²SCAN+rVV10 force constants in VASP, 4 runs (100 atoms): 539 to 876 s each on 16 vCPUs (AMD EPYC, Intel Xeon).", "r²SCAN+rVV10 elastic constants in VASP, 6 runs (100 atoms): 649 to 1,401 s each on 16 vCPUs (AMD EPYC, Intel Xeon).", "HSE06 levels in VASP, 4 runs (100 atoms): 177 to 285 s each on 16 vCPUs (AMD EPYC, Intel Xeon).", "r²SCAN optical spectrum in VASP, 4 runs (100 atoms): 636 to 922 s each on 16 vCPUs (AMD EPYC)."]}